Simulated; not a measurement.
{"formula": "KFe(CO)3(CN)3", "space_group": "R-3", "property": "lattice thermal conductivity", "of": {"temperature_K": 300}, "method": {"name": "the phonons' Boltzmann equation with three-phonon, four-phonon and isotope scattering, and wave-like tunnelling between branches, on forces from r²SCAN+rVV10", "program": "The DFT code, phono3py 4.13 and FourPhonon 1.3, with our own scripts for the force constants", "known_error": "In our tests near 300 K, some in PBEsol, crystals that were too anharmonic for this method or had imaginary modes came out at 0.3 to 4 times the measured value."}, "notes": ["An element's sites are numbered in the order in which the structure lists them.", "Wavevectors q are in the reciprocal axes of the conventional cell.", "The remaining notes are on the crystal's structure and ground state.", "The gap in r²SCAN+rVV10 is typically 20 to 30% too narrow, by our tests."], "caution": "Some of these results are doubtful; see the notes after them.", "values": {"conductivity_W_per_m_K": null}, "structure": {"cell": {"a": 6.718, "c": 36.778}, "sites": [["K", "6c", 0, 0, 0.1674], ["Fe", "6c", 0, 0, 0.4011], ["C", "18f", 0.0044, 0.2278, 0.5671], ["C", "18f", 0.0118, 0.2384, 0.3768], ["O", "18f", 0.0229, 0.3957, 0.3633], ["N", "18f", 0.0043, 0.3647, 0.5479]], "relaxed_in": "r²SCAN+rVV10", "starting_structure": "a measured one from the Crystallography Open Database"}, "ground_state": {"method": "r²SCAN+rVV10", "program": "dft", "energy_above_hull_meV_per_atom": 385, "magnetic_order": "none"}, "notes_on_the_results": {"notes": ["The conductivity isn't settled, since the calculation gives its phonons a mean width of 68.6% of their frequencies, counting none as over 100%, which is too wide for the method, whose limit is 8%. That width may be the method's error, since the crystal has stiff bonds, with phonons up to 2224 cm⁻¹, and where such bonds swing, as in a molecular ion, this method can overstate four-phonon scattering. Without four-phonon scattering, whose calculated rates are unsure once they are so high, the mean width would be 6.8%. The fitted force constants give no imaginary phonon.", "Much of the heat would pass by tunnelling between modes, which this method overestimates in a crystal of weakly bound layers, chains or molecules. The solution itself came to 1.89 W/(m K), as a mean over directions. That and the figures below may be far off, and count as no values. In our tests, crystals that were too anharmonic mostly came out at 0.4 to 0.9 times their measured conductivities, but CuI at 4 times. The force constants were fitted to the forces in 50 randomly displaced supercells, with Born charges found by perturbation theory with r²SCAN.", "By direction, the solution came to 1.99 W/(m K) in the plane of a and b, and 1.68 along c. The lowest isn't settled, since much of it is tunnelling between modes, which this method overestimates across weakly bound layers or chains.", "The heat capacity is 1.69 MJ/(m³ K). In displacements as large as classical thermal motion's, the cubic forces are 16% of the harmonic ones. The strongest bonds set that figure, which says little of a loosely held atom. Over all the modes, most of which carry little heat, the phonons' widths are on average 68.6% of their frequencies, and would be 6.8% without four-phonon scattering. Four-phonon collisions make 75% of the scattering of those that carry the heat.", "Half of the heat is carried by phonons below 23 cm⁻¹, and nine tenths below 89, in a spectrum that reaches 2224 and whose widest gap runs from 679 to 2077. Half is carried by free paths of over 1.5 nm, in modes that hold 0.58% of the heat capacity. Half is carried by phonons that are faster than 1.7 km/s, and half by those that live longer than 0.61 ps. These medians follow whichever modes still carry the heat, so more scattering can raise them.", "By frequency, in steps of 20 cm⁻¹ from zero, the shares of the heat are 30, 53, 5, 2, 1, 1, 0, 1 and 4%, with 3% above 180. By branch, counted from the lowest at each wavevector, the first 6 carry 24, 33, 24, 2, 2 and 1%, and the other 78 together 15%.", "These are the 8 modes with the largest shares of the heat on this mesh of 225 wavevectors, each with its number of equivalent wavevectors, its frequency, speed and lifetime, and their joint share: branch 2 at q = (1/5, 0, 1/3), ×6, 20 cm⁻¹, 2.4 km/s, 0.93 ps, 6.5%; branch 1 at q = (0, 1/5, 1/3), ×6, 16 cm⁻¹, 1.7 km/s, 1.5 ps, 5.5%; branch 2 at q = (0, 1/5, 1/3), ×6, 22 cm⁻¹, 2.3 km/s, 0.80 ps, 5.1%; branch 3 at q = (0, 0, 1/3), ×2, 11 cm⁻¹, 3.5 km/s, 5.0 ps, 4.9%; branch 3 at q = (1/5, 0, 1/3), ×6, 33 cm⁻¹, 2.5 km/s, 0.60 ps, 4.9%; branch 2 at q = (1/5, 0, 0), ×6, 25 cm⁻¹, 2.5 km/s, 0.56 ps, 4.5%; branch 3 at q = (1/5, 0, 0), ×6, 27 cm⁻¹, 2.3 km/s, 0.61 ps, 4.4%; branch 1 at q = (1/5, 0, 0), ×6, 14 cm⁻¹, 1.5 km/s, 1.3 ps, 3.8%. The modes nearest Γ also stand for the longer waves that the mesh misses, so their shares, and those of the lowest frequencies, depend on the mesh. The four-phonon rates are sampled at random, so the lifetime and share of a mode that is scattered mostly that way can be far off.", "It would be 9% higher without four-phonon scattering, the same with one isotope of each element, and the same by relaxation times. Tunnelling between modes gives 98% of it, or 1.9 W/(m K), which is left out of the shares of the heat above. In grains of 100 nm, whose walls scatter every phonon, it is 1.89 W/(m K), or 100% as much. That includes 1.9 W/(m K) of tunnelling, which was calculated again with the walls' scattering added to the modes' widths. Of the heat in those grains, tunnelling aside, half is carried below 23 cm⁻¹ and nine tenths below 89, and the lowest three branches carry 81%. Tunnelling isn't calculated again for the mean values without four-phonon scattering and with one isotope of each element, but is held at 1.9 W/(m K).", "By the fitted force constants, the lowest optical mode at Γ is 44 cm⁻¹, with 53% of its kinetic energy on N and 26% on C (23% on C1); and the lowest mode of the waves that double the cell, at q = (0, 1/2, 1), is 22 cm⁻¹, with 38% of its kinetic energy on O, 25% on C (19% on C2), 14% on Fe, 12% on K and 11% on N. Under 40 cm⁻¹ the fit can be off by tens of cm⁻¹, and can hide a weak instability. A mode can be low because its atoms are heavy, so these shares needn't show which atom is held most loosely.", "At 300 K its phonons are strongly damped. Heat then also shifts their frequencies, which is left out, and can change the value by a third or more. The widths and the four-phonon share may be too high, and the conductivity too low, since the crystal has stiff bonds, with phonons up to 2224 cm⁻¹, and where such bonds swing, as in a molecular ion, this method can overstate four-phonon scattering.", "In its harmonic spectrum, by frozen waves, a mode at Γ or on the zone's boundary is too soft, beside the calculation's noise, to be sure of its frequency or that it's real.", "The remaining notes are on the crystal's structure and ground state.", "Its volume ends 7% smaller than in the measured structure from which it began. The calculation leaves out thermal and zero-point expansion."]}, "run_times": {"this_property": ["Drawing of randomly displaced supercells: 2 s on 4 vCPUs (AMD EPYC).", "r²SCAN+rVV10 single point, 54 runs: from 7 s (112 atoms, 2 k-points) to 60 s (140 atoms, 6 k-points) on 16 vCPUs, summing to 18 min.", "r²SCAN DFPT permittivity and Born charges with their ground state (28 atoms, 25 k-points, further k-points of its own for the field's response): 32 s on 16 vCPUs (Intel Xeon).", "phono3py and FourPhonon, phonon Boltzmann transport with three-phonon scattering and randomly sampled four-phonon processes, after a fit of force constants to given forces (28 atoms, 225 three-phonon q-points): 9.1 min on 16 vCPUs (Intel Xeon).", "Together these used 7.5 vCPU-hours."]}}